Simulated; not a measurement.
{"formula": "LaPd2Sb2", "space_group": "P4/nmm", "property": "phonon-limited electrical resistivity", "method": {"name": "An attempt at harmonic phonons and their coupling to the electrons by linear response in PBEsol, with spin–orbit coupling", "program": "dft", "known_error": "In our tests on 16 heavy metals it gave 0.6 to 1.3 times the measured resistivities, and typically 0.85 times."}, "notes": ["The second relaxation has no spin–orbit coupling.", "It's in PBEsol since we don't run r²SCAN's linear response with spin–orbit coupling."], "caution": "The crystal's structure or ground state is in some doubt; see the notes after the results.", "values": {"resistivity_300K_microohm_cm": null}, "structure": {"origin_choice": 2, "cell": {"a": 4.684, "c": 10.472}, "sites": [["La", "2c", 0.25, 0.25, 0.2415], ["Pd", "2a", 0.75, 0.25, 0], ["Pd", "2c", 0.25, 0.25, 0.624], ["Sb", "2b", 0.75, 0.25, 0.5], ["Sb", "2c", 0.25, 0.25, 0.8728]], "relaxed_in": "r²SCAN", "starting_structure": "a calculated one from the Materials Project"}, "ground_state": {"method": "r²SCAN", "program": "dft", "energy_above_hull_meV_per_atom": 0, "magnetic_order": "none"}, "notes_on_the_results": {"notes": ["No value is given. In PBEsol it has an imaginary harmonic phonon, of 3.7i meV at Γ. The crystal may distort, or be held by its atoms' own motion, or the functional may be wrong. A mode this small can also come from too few k-points. Over the two modes of that frequency, Pd has 59% of the atoms' mean square displacement and Sb 39%. That displacement is 100% in the plane of a and b. Of the mean square motion between Pd and its nearest neighbours (Sb), 1% is along the bonds and the rest across them. For the linear response, the crystal was first relaxed again in PBEsol, where its volume is 3.0% smaller.", "The remaining notes are on the crystal's structure and ground state.", "Learned potentials relaxed some other structures of this formula and put them higher, and DFT didn't calculate them, so one may still be lower."]}, "run_times": {"this_property": ["PBEsol single point, 2 runs (10 atoms): 8 s (75 k-points) and 13 s (384 k-points) on 4 vCPUs (AMD EPYC).", "PBEsol relaxation (10 atoms, 192 k-points, 5 steps): 17 s on 4 vCPUs (AMD EPYC).", "PBEsol+SOC DFPT electron–phonon coupling with its ground state, Boltzmann resistivity and Eliashberg equations, stopped early after an imaginary phonon (10 atoms, 216 k-points, 8-point q-mesh): 14 min on 60 vCPUs (AMD EPYC).", "Together these used 14 vCPU-hours."]}}